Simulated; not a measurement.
{"formula": "Bi(SO4)F", "space_group": "C2/m", "property": "Seebeck coefficient against doping and temperature", "of": {"carriers": "electrons"}, "method": {"name": "Boltzmann equation at a constant relaxation time, on HSE06's bands with spin–orbit coupling, as our own script fitted them to its levels and r²SCAN's", "program": "The DFT code and BoltzTraP2 26.3.1", "known_error": "In our only tests with gaps over 1 eV in r²SCAN, on three oxides and TiCoSb, whose gaps reach 2.2 eV, it fell short of all 14 measured coefficients, typically by a third."}, "notes": ["BoltzTraP2 interpolated the bands from 335 k-points that symmetry leaves distinct, and misses further points near the edges by about 4 meV.", "Each mass is that of one parabolic band with as many electrons and the same conductivity or Seebeck coefficient.", "The values without an axis are for grains of all orientations side by side. In so low a symmetry the axes are the conductivity's principal ones, which are found anew at each doping and temperature.", "While one sign of carrier conducts, the coefficient depends on how the relaxation time changes with energy, and not on its length. The second set of values has scattering in proportion to the density of states, which in doped crystals missed measurements by more, nearly always falling short, and sometimes had the wrong sign.", "The highest power factor is sought among the dopings of 10¹⁷ to 10²¹ per cm³ that give the coefficient the carriers' own sign, and leave the Fermi level within 0.5 eV of the gap.", "Doping only moves the Fermi level in the static crystal's bands, which is crude at 10²¹ per cm³. Phonon drag and polarons are left out, and whether the crystal can be so doped or so heated isn't calculated.", "The remaining notes are on the crystal's structure and ground state.", "With spin–orbit coupling a gap in r²SCAN is usually too narrow, so it needn't be nearer the real one than the gap without."], "caution": "The crystal's structure or ground state is in some doubt; see the notes after the results.", "structure": {"cell": {"a": 9.209, "b": 7.071, "c": 6.586, "beta": 106.52}, "sites": [["Bi", "4i", 0.2072, 0, 0.1424], ["S", "4i", 0.3479, 0, 0.7253], ["O", "4i", 0.2408, 0, 0.5124], ["O", "4i", 0.4957, 0, 0.2784], ["O", "8j", 0.1849, 0.3339, 0.1517], ["F", "4i", 0.0233, 0, 0.8226]], "relaxed_in": "r²SCAN", "starting_structure": "a calculated one from the Alexandria database"}, "values": {"net_doping_per_cm3": [1e+18, 1e+19, 1e+20, 1e+21], "seebeck_coefficient_microvolt_per_K": {"300 K": [-574, -376, -189, -53], "600 K": [-666, -468, -274, -108], "900 K": [-725, -527, -331, -153]}, "seebeck_coefficient_with_scattering_by_density_of_states_microvolt_per_K": {"300 K": [-515, -318, -136, -18], "600 K": [-603, -405, -212, -48], "900 K": [-658, -460, -264, -86]}, "seebeck_coefficient_by_axis_microvolt_per_K": {"best conducting": {"300 K": [-574, -377, -189, -56], "600 K": [-670, -472, -278, -117], "900 K": [-735, -537, -341, -166]}, "second": {"300 K": [-576, -379, -192, -56], "600 K": [-665, -467, -272, -94], "900 K": [-709, -511, -314, -123]}, "third": {"300 K": [-566, -369, -178, -22], "600 K": [-642, -444, -248, -79], "900 K": [-699, -501, -305, -132]}}, "conductivity_over_relaxation_time_1e18_per_ohm_m_s": {"300 K": [0.027, 0.27, 2.6, 18], "600 K": [0.022, 0.22, 2.1, 16], "900 K": [0.017, 0.17, 1.7, 14]}, "conductivity_over_relaxation_time_by_axis_1e18_per_ohm_m_s": {"best conducting": {"300 K": [0.051, 0.51, 4.9, 35], "600 K": [0.042, 0.41, 4.0, 32], "900 K": [0.034, 0.34, 3.3, 28]}, "second": {"300 K": [0.021, 0.21, 2.0, 15], "600 K": [0.017, 0.17, 1.6, 13], "900 K": [0.013, 0.13, 1.2, 9.7]}, "third": {"300 K": [0.0091, 0.091, 0.86, 4.3], "600 K": [0.0064, 0.064, 0.6, 3.7], "900 K": [0.0045, 0.044, 0.43, 3.1]}}, "fermi_level_above_the_conduction_band_bottom_eV": {"300 K": [-0.11, -0.05, 0.02, 0.16], "600 K": [-0.28, -0.16, -0.04, 0.13], "900 K": [-0.48, -0.3, -0.12, 0.1]}, "conductivity_mass_in_electron_masses": {"300 K": [1.0, 1.0, 1.1, 1.5], "600 K": [1.3, 1.3, 1.4, 1.8], "900 K": [1.7, 1.7, 1.7, 2.1]}, "seebeck_mass_in_electron_masses": {"300 K": [1.9, 1.9, 1.9, 1.8], "600 K": [1.9, 1.9, 1.9, 2.0], "900 K": [2.0, 2.0, 2.0, 2.1]}, "highest_power_factor_over_relaxation_time_1e10_W_per_m_K2_s": {"300 K": 9.7, "600 K": 21, "900 K": 32}, "doping_at_that_power_factor_per_cm3": {"300 K": 2e+20, "600 K": 4e+20, "900 K": 9e+20}, "seebeck_coefficient_at_that_power_factor_microvolt_per_K": {"300 K": -147, "600 K": -161, "900 K": -163}, "gap_of_these_bands_eV": 4.75}, "ground_state": {"method": "r²SCAN", "program": "dft", "energy_above_hull_meV_per_atom": 12, "magnetic_order": "none"}, "notes_on_the_results": {"notes": ["The bands are r²SCAN's, corrected by a fit to HSE06's own levels at 44 k-points. Near the edges the fit misses a point that is left out of it by about 7 meV, on average.", "The bands have a gap of 4.75 eV, against a gap of 3.85 eV in r²SCAN with spin–orbit coupling.", "Within 0.3 eV of their bottom, the conduction bands have minima at a point near k = (0, 0.42, 0.5) (2 valleys) and at the zone-boundary point k = (0.5, 0.5, −0.5) (2 valleys, 0.29 eV higher). Here k is in the reciprocal axes of the conventional cell. Near the valence band's top the fit misses one of HSE06's own levels by 43 meV. Valleys with a barrier of under 15 meV between them count as one.", "The remaining notes are on the crystal's structure and ground state.", "Another structure of this formula, one built by analogy with a form of YSO₄F, in space group Pnma, lies 9 meV per atom below the crystal.", "Without spin–orbit coupling, a wide gap in r²SCAN of an oxide of Bi is typically within about 10% of the measured edge of absorption."]}, "run_times": {"this_property": ["r²SCAN+SOC single point with band energies, 7 runs (14 atoms, 48 k-points): from 6 s (bands at 8 k-points) to 32 s (bands at 99 k-points) on 16 vCPUs, summing to 2.2 min.", "Gaussian-process model of a hybrid's correction to the bands, 3 runs: 2 s each on 4 vCPUs, summing to 6 s.", "HSE06+SOC single point with band energies, 2 runs (14 atoms, 18 k-points, light settings): 87 s (bands at 20 k-points) and 2.0 min (bands at 16 k-points) on 16 vCPUs (Intel Xeon).", "BoltzTraP2, band interpolation and Boltzmann transport (14 atoms, 8 bands, 335 irreducible k-points): 6 s on 4 vCPUs (Intel Xeon).", "BoltzTraP2, band interpolation and search for valleys (14 atoms, 8 bands, 335 irreducible k-points): 3 s on 4 vCPUs (Intel Xeon).", "Together these used 92 vCPU-minutes."]}}